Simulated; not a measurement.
{"formula": "CuMnF6", "space_group": "R-3", "property": "dielectric response", "method": {"name": "r²SCAN+U (U = 1.7 eV on Mn) finite displacements for the vibrations and the Born charges, by forces and Berry phases, and HSE06 perturbation theory for the electronic permittivity, at 0 K, in its magnetic order and averaged over that order's domains", "program": "dft", "known_error": "In our tests of this method on magnetic insulators in which HSE06 gave a value, most of them with a U, the electronic permittivity was typically 5% from the measured one (12 crystals, whose mean errors reached 10%), and the static one typically 7% (15, many measured at room temperature, whose mean errors reached 21%)."}, "notes": ["Perturbation theory here doesn't take r²SCAN with spin, so the electronic permittivity is HSE06's, on the same structure.", "The indices and the reflectance, at normal incidence, hold well below the gap and above the vibrations, and the polarisability is by Clausius and Mossotti's relation. A single permittivity is a mean over directions, and the single index and the reflectance follow from the mean electronic permittivity. The principal indices are listed lowest first, and the birefringence is their spread.", "Tensors have x along a and y in the plane of a and b, and a Born tensor is that of the atom at its site's listed position, with a row for each direction of the field.", "The listed frequencies are harmonic, at Γ and transverse, with each degenerate set given once. Stability away from Γ wasn't calculated.", "The remaining notes are on the crystal's structure and ground state.", "r²SCAN+U can choose the wrong magnetic order, or give one to a crystal that really has none."], "caution": "Some of these results are doubtful; see the notes after them.", "values": {"static_permittivity": 5.92, "electronic_permittivity": 2.96, "ionic_permittivity": 2.96, "refractive_index": 1.72, "principal_refractive_indices": [1.709, 1.709, 1.745], "birefringence": 0.036, "reflectance_below_the_gap": 0.07, "electronic_polarisability_Å3_per_formula_unit": 8.69, "static_permittivity_tensor": [[5.62, 0, 0], [0, 5.62, 0], [0, 0, 6.52]], "electronic_permittivity_tensor": [[2.92, 0, 0], [0, 2.92, 0], [0, 0, 3.05]], "born_charges_e": [{"site": "Cu", "mean": 2.51, "tensor": [[2.42, -0.17, 0], [0.17, 2.42, 0], [0, 0, 2.69]]}, {"site": "Mn", "mean": 4.01, "tensor": [[3.95, 0.86, 0], [-0.86, 3.95, 0], [0, 0, 4.14]]}, {"site": "F", "mean": -1.09, "tensor": [[-1.08, -0.67, 0.68], [-0.44, -1.04, 0.52], [0.57, 0.68, -1.14]]}], "infrared_active_frequencies_cm-1": [197, 202, 244, 287, 366, 385, 579, 584], "permittivity_that_each_adds": [0.44, 0.58, 0.39, 0.09, 0.02, 0.13, 0.85, 0.47], "other_optical_frequencies_cm-1": [139, 220, 302, 319, 472, 572], "highest_polar_longitudinal_frequency_cm-1": 715}, "structure": {"cell": {"a": 4.905, "c": 13.254}, "sites": [["Cu", "3a", 0, 0, 0], ["Mn", "3b", 0, 0, 0.5], ["F", "18f", 0.0174, 0.3787, 0.2462]], "relaxed_in": "r²SCAN+U (U = 1.7 eV on Mn)", "starting_structure": "a calculated one from the Alexandria database"}, "ground_state": {"method": "r²SCAN+U", "program": "dft", "energy_above_hull_meV_per_atom": 0, "magnetic_order": "antiferromagnetic", "kind_of_order_is_decided_in_this_method": false}, "notes_on_the_results": {"notes": ["Of the 2.96 that the ions add to the mean permittivity, 0.85 comes from the vibration at 579 cm⁻¹ (kinetic energy 64% F and 36% Mn), 0.58 from that at 202 cm⁻¹ (53% F and 46% Cu) and 0.47 from that at 584 cm⁻¹ (61% F and 39% Mn). The lowest vibration that adds 0.1 or more is at 197 cm⁻¹ (76% F and 23% Cu), and adds 0.44. The polar vibrations' mean frequency, weighted by what each adds and taken over inverse squares, is 278 cm⁻¹.", "The lowest optical vibration's kinetic energy is 100% F, and the highest one's 61% F and 39% Mn.", "Where the gap without exact exchange is narrow or closed, as it is here, HSE06's electronic permittivity can be far off.", "The structure's symmetry forbids piezoelectricity.", "For comparison, the crystal was relaxed again and calculated wholly in PBEsol, with a U of 7 eV on Cu and 3.9 eV on Mn. Its volume there is 1.4% larger, and its space group is P-1. Its gap on the k-mesh is then 2.14 eV. That gives a mean electronic permittivity of 3.23 and a static one of 6.84, with the lowest vibration at 118 cm⁻¹. That relaxation, and any run in PBEsol with phonons or Berry phases, count in this record's times, but not in its values.", "The remaining notes are on the crystal's structure and ground state.", "The magnetic order is undecided, since the lowest states are too close to rank with confidence.", "In its magnetic order, a distortion strains the crystal by up to 2.5% and shifts atoms by up to 0.06 Å, which is averaged out in the structure that is given.", "The crystal has moments on Cu, which has no U, and in our tests on such compounds the gap in r²SCAN+U was typically a third of HSE06's."]}, "run_times": {"this_property": ["r²SCAN+U finite-difference Γ-point phonons with their ground state (32 atoms, 100 k-points, spin-polarised): 72 min on 16 vCPUs (Intel Xeon).", "r²SCAN+U single point with Berry-phase polarisation, 49 runs (32 atoms, 168 k-points, spin-polarised): 70 s to 6.6 min each on 16 vCPUs, summing to 2.1 h.", "HSE06 single point (32 atoms, 24 k-points, spin-polarised): 9.9 min on 16 vCPUs (AMD EPYC).", "HSE06 DFPT permittivity and Born charges with their ground state (32 atoms, 24 k-points, further k-points of its own for the field's response, spin-polarised): 10 min on 32 vCPUs (AMD EPYC).", "PBEsol+U single point, 3 runs (32 atoms, spin-polarised): from 9 s (32 k-points) to 49 s (112 k-points) on 16 vCPUs (AMD EPYC), summing to 69 s.", "PBEsol+U search for the lowest filling of the orbitals (32 atoms, 9 k-points, spin-polarised, light settings): 86 s on 4 vCPUs (AMD EPYC).", "PBEsol+U relaxation (32 atoms, 32 k-points, spin-polarised, 12 steps): 40 s on 16 vCPUs (AMD EPYC).", "PBEsol+U single point with band energies, 2 runs (32 atoms, 112 k-points, spin-polarised): 42 s (bands at 14 k-points) and 66 s (bands at 78 k-points) on 16 vCPUs.", "PBEsol+U DFPT Γ-point phonons, permittivity and Born charges with their ground state (32 atoms, 50 k-points, further k-points of its own for the field's response, spin-polarised): 16 min on 16 vCPUs (Intel Xeon).", "Together these used 66 vCPU-hours."]}}